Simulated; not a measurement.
{"formula": "Cr3P2", "space_group": "Pnma", "property": "orbital make-up of the electronic states", "method": {"name": "r²SCAN, with Löwdin's projections of the states", "program": "our DFT code", "known_error": "In our tests on 61 crystals, our DFT code and VASP agreed within 0.05 eV on a centre and 1 point on a share nine times in ten, but another choice of orbitals often changes a share by 10 to 60% of itself, and typically moves a centre by 0.1 eV, or by 0.3 for an early metal's d and 0.7 for a metal's p."}, "notes": ["Our DFT code projects the states on free atoms' orbitals, made orthogonal by Löwdin's method, and our own script averages over energy, so counts and shares are approximate.", "A shell's centre is the mean energy of the middle 80% of its filled states, over all its element's atoms, and its marks are the means around their 10% and 90% points. Its count includes its share of the bonds, so a formally empty shell has one too.", "Energies are from the Fermi level, and states are counted down to −17 eV. A shell may have gaps between its marks, so its centre is a mean and needn't be a level. Weight in a distant band can pull a mark far out, and the centre too.", "Densities of states are of both spins, and are converged to about 5%, except beside narrow peaks and in dips. Those at the Fermi level are averaged over about 0.1 eV, so beside a steep edge they take in its tail.", "The rest of the states lies in shells that aren't named, such as most elements' outer s, or in no orbital, as between the atoms. Most metals' empty p shells aren't projected on, so their neighbours' counts and shares take in part of that weight.", "The remaining notes are on the crystal's structure and ground state.", "r²SCAN puts the magnetic metals Cr, Fe and Co too low in energy beside many of their compounds, so one that has been made can seem unstable, most of all where that element is among its competing phases.", "r²SCAN can give a metal moments that are too large, or that the real one lacks, and can choose the wrong order.", "r²SCAN's large moments on Cr made several metals' volumes over 5% too large in our tests."], "structure": {"cell": {"a": 9.107, "b": 3.341, "c": 9.076}, "sites": [["Cr", "4c", 0.0462, 0.25, 0.1337], ["Cr", "4c", 0.2231, 0.25, 0.7819], ["Cr", "4c", 0.3661, 0.25, 0.0605], ["P", "4c", 0.3159, 0.25, 0.4917], ["P", "4c", 0.4787, 0.25, 0.8239]], "relaxed_in": "r²SCAN", "starting_structure": "a calculated one from the Alexandria database"}, "values": {"filled_shells": {"Cr 3d": {"electrons_per_atom": 5.1, "centre_eV": -2.32, "lower_mark_eV": -5.4, "upper_mark_eV": -0.6}, "P 3p": {"electrons_per_atom": 3.8, "centre_eV": -4.37, "lower_mark_eV": -6.4, "upper_mark_eV": -1.7}}, "states_at_the_fermi_level_per_eV_per_atom": 0.29, "mean_states_per_eV_per_atom_in_ranges_from_the_fermi_level": {"−1.5 to 0 eV": 0.8, "−0.3 to 0 eV": 0.42, "0 to 0.3 eV": 0.54, "0 to 1.5 eV": 0.65}, "shares_at_the_fermi_level_percent": {"Cr 3d": 77, "P 3p": 17, "the rest": 6}, "states_at_the_fermi_level_per_eV_per_atom_of_its_element": {"Cr 3d": 0.37, "P 3p": 0.12}}, "ground_state": {"method": "r²SCAN", "program": "our DFT code", "energy_above_hull_meV_per_atom": 23, "magnetic_order": "antiferromagnetic"}, "notes_on_the_results": {"notes": ["Within 1.5 eV of the Fermi level the density of states, per eV and atom and averaged over about 0.1 eV, is highest (1.21) at −1.10 eV. It stays above half of that from −2.68 to −0.38 eV, which reaches beyond those 1.5 eV. Within 1.5 eV of the Fermi level it is lowest (0.29) at the Fermi level."]}, "run_times": {"this_property": ["Our DFT code, r²SCAN single point with density of states (20 atoms, 176 k-points, 1,280-point k-mesh for the density of states, spin-polarised): 5.4 min on 16 vCPUs (AMD EPYC)."]}}